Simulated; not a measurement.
{"material": "Al on ZnSe(001)", "family": "semiconductors under one contact", "design": {"semiconductor": "ZnSe", "face": "(001)", "contact": "Al"}, "name": "Al on ZnSe(001)", "semiconductor": "ZnSe", "semiconductor_face": "(001)", "contact": "Al", "contact_structure": "fcc", "contact_space_group": "Fm-3m", "spin": "none, so any magnetic order is left out", "terminating_element": null, "segregated_element": null, "method": "Periodic cells of alternating semiconductor and contact, each with two interfaces and its own orientation of the contact, which takes the strain. The learned potential PET-MAD chose each cell's endings and arrangement. Our DFT code then relaxed all but the semiconductor's middle in r²SCAN (PAW, 480 eV). A barrier joins r²SCAN's Fermi level to the bulk's HSE06 band edges through the electrostatic potential in that middle, with spin–orbit coupling in the valence edge. It and the interface energy are means of the cell's two interfaces. The interface energy is against the bulk semiconductor and the strained contact, whose strain energy is the learned potential's, at the chemical potentials given, which are in the middle of any range that is left free, and against the pure element for any added atoms. That with no reservoir has each cell at the potentials that favour it least, of those that the two crystals allow. A relaxation has settled once its forces are under 0.12 eV/Å and the next step promises under 0.03 eV, or once they are under 0.35 eV/Å and two steps have gained under 0.03 eV.", "check_against_measurements": {"summary": "The calculated electron barriers were compared with 84 published values, for cleanly laid metals and a few silicides on 16 semiconductors, and their difference between two semiconductors under one contact was 0.42 eV off (root mean square), or 0.38 eV without two partly finished cases. Diamond, SiC, GaN and ZnO were then set aside, as their barriers had been 0.6 to 1.2 eV off in separate checks of changing the contact, and on the other eleven it was 0.30 eV off, against 0.58 eV for predicting none, with barriers that were 0.16 eV too low on average, and nearly 0.4 eV on ZnS, ZnTe and CdTe. The difference between two contacts on one III–V crystal was worse than predicting none, and so was that between two nitrides or other such compounds on Si or Ge. On Ge, counting a later comparison, six of the seven contacts that were calculated under 0.35 eV measure 0.49 to 0.60. The ordered alloys, InAs, GaSb, AlSb, AlP, BP, BAs, BeTe, CdSe, the polar faces of CdS, compound contacts on any of these but Si and Ge, hole barriers, interface energies and the effect of changing the face are unchecked.", "properties": {"electron barrier": {"bar": "missed, with an error in a change of 0.42 eV, against a bar of 0.40 and 1.50 for predicting no change, once two partly finished cases are counted", "least_change_taken_as_resolved": "0.45 eV"}}, "failed": {"a barrier's change between two contacts on one III–V crystal": "an error in a change of 0.22 eV, against a bar of 0.40 and 0.17 for predicting no change", "a barrier's change between two nitrides or other such compounds on Si or Ge": "an error in a change of 0.36 eV, against a bar of 0.40 and 0.26 for predicting no change"}}, "notes": ["every interface is clean and at 0 K; the search lets the outer 3 to 4 Å of each crystal mix, which for a reactive metal can take up most or all of the contact, as that may be only 11 Å thick", "the search is short and can miss the lowest arrangement, and the barriers have no image lowering or band bending", "the k-mesh is shifted to leave out the zone's centre, so states at a band's very edge aren't sampled; a negative barrier means that the Fermi level lies in the band, and its size is rough", "VASP supplied the band edges' small steps from the k-mesh to the true extrema, and the spin–orbit shift"], "caution": "Some of these results are doubtful; see the notes after them.", "electron_barrier_eV": 0.54, "hole_barrier_eV": 1.75, "hse06_band_gap_eV": 2.29, "interface_energy_J_per_m2": 0.45, "interface_energy_with_no_reservoir_J_per_m2": 1.17, "values_are": "means over the cells", "cells_without_a_result": 0, "barrier_standard_error_eV": 0.16, "barrier_standard_error_is": "from these cells' scatter", "chemical_potentials_against_the_elements_eV": {"Zn": -0.85, "Se": -0.85, "Al": 0.0}, "cells": [{"contact_face": "(100)", "contact_strains_percent": [0.4, 0.4], "area_angstrom2": 64.2, "formula": "Al48Se36Zn32", "electron_barrier_eV": 0.26, "hole_barrier_eV": 2.03, "interface_energy_J_per_m2": 0.44, "k_mesh": [4, 4, 1], "largest_force_eV_per_angstrom": 0.066, "relaxation_settled": true, "thickest_mixed_layer_angstrom": 0.0, "contact_atoms": 48, "contact_atoms_over_3.6_angstrom_from_the_semiconductors": 40, "structure_from_the_learned_potential": {"lattice_angstrom": [[8.015, 0.0, 0.0], [0.0, 8.015, 0.0], [-0.012, -0.005, 37.778]], "species": ["Al", "Al", "Al", "Al", "Al", "Al", "Al", "Al", "Al", "Al", "Al", "Al", "Se", "Se", "Se", "Se", "Zn", "Zn", "Zn", "Zn", "Se", "Se", "Se", "Se", "Zn", "Zn", "Zn", "Zn", "Se", "Se", "Se", "Se", "Zn", "Zn", "Zn", "Zn", "Se", "Se", "Se", "Se", "Zn", "Zn", "Zn", "Zn", "Se", "Se", "Se", "Se", "Zn", "Zn", "Zn", "Zn", "Se", "Se", "Se", "Se", "Zn", "Zn", "Zn", "Zn", "Se", "Se", "Se", "Se", "Zn", "Zn", "Zn", "Zn", "Se", "Se", "Se", "Se", "Zn", "Zn", "Zn", "Zn", "Se", "Se", "Se", "Se", "Al", "Al", "Al", "Al", "Al", "Al", "Al", "Al", "Al", "Al", "Al", "Al", "Al", "Al", "Al", "Al", "Al", "Al", "Al", "Al", "Al", "Al", "Al", "Al", "Al", "Al", "Al", "Al", "Al", "Al", "Al", "Al", "Al", "Al", "Al", "Al"], "cartesian_positions_angstrom": [[8.019, 6.028, -14.982], [4.012, 6.028, -14.982], [4.012, 2.021, -14.982], [8.02, 2.021, -14.982], [6.014, 0.021, -14.802], [6.014, 4.028, -14.802], [2.007, 4.028, -14.802], [2.007, 0.021, -14.802], [4.008, 8.026, -13.027], [8.015, 8.026, -13.027], [4.008, 4.019, -13.027], [8.015, 4.019, -13.027], [4.01, 2.01, -11.369], [8.018, 2.01, -11.369], [8.017, 6.017, -11.369], [4.01, 6.017, -11.37], [2.005, 2.006, -9.914], [6.013, 2.006, -9.914], [6.013, 6.013, -9.914], [2.006, 6.013, -9.914], [6.012, 8.016, -8.521], [2.005, 8.016, -8.521], [2.005, 4.009, -8.521], [6.012, 4.009, -8.521], [4.009, 0.001, -7.076], [8.016, 0.002, -7.076], [4.009, 4.009, -7.076], [8.016, 4.008, -7.076], [4.007, 6.012, -5.684], [4.007, 2.005, -5.684], [0.0, 6.012, -5.684], [0.0, 2.005, -5.684], [6.011, 2.004, -4.25], [6.011, 6.011, -4.25], [2.004, 2.004, -4.25], [2.004, 6.011, -4.25], [6.011, 4.007, -2.834], [6.011, 8.014, -2.834], [2.004, 4.007, -2.834], [2.004, 8.014, -2.834], [0.0, 8.014, -1.417], [0.0, 4.007, -1.417], [4.007, 8.014, -1.417], [4.007, 4.007, -1.417], [0.0, 2.004, 0.0], [0.0, 6.011, 0.0], [4.007, 2.004, 0.0], [4.007, 6.011, 0.0], [2.004, 6.011, 1.417], [2.004, 2.004, 1.417], [6.011, 6.011, 1.417], [6.011, 2.004, 1.417], [2.004, 8.014, 2.834], [2.004, 4.007, 2.834], [6.011, 8.014, 2.834], [6.011, 4.007, 2.834], [4.007, 4.007, 4.25], [4.007, 8.014, 4.25], [0.0, 4.007, 4.25], [0.0, 0.0, 4.25], [4.005, 6.011, 5.684], [4.005, 2.003, 5.684], [-0.002, 6.011, 5.685], [-0.002, 2.003, 5.684], [2.002, 2.003, 7.075], [6.009, 2.003, 7.075], [6.009, 6.01, 7.075], [2.002, 6.01, 7.075], [6.008, 4.006, 8.521], [2.001, -0.001, 8.521], [6.009, -0.001, 8.521], [2.001, 4.006, 8.521], [-0.002, 0.002, 9.914], [4.005, 4.009, 9.914], [4.005, 0.002, 9.914], [-0.002, 4.009, 9.914], [-0.004, 2.004, 11.368], [4.003, 6.011, 11.368], [-0.004, 6.011, 11.368], [4.004, 2.004, 11.368], [6.006, 2.007, 13.023], [6.006, 6.014, 13.023], [1.998, 2.007, 13.023], [1.998, 6.014, 13.023], [6.003, 0.007, 14.799], [6.003, 4.014, 14.799], [1.995, 4.014, 14.799], [1.995, 0.007, 14.799], [4.0, 2.013, 14.977], [-0.007, 2.013, 14.976], [4.0, 6.02, 14.976], [-0.007, 6.02, 14.977], [-0.007, 0.015, 16.863], [6.004, 6.026, 16.923], [-0.007, 4.022, 16.863], [6.004, 2.019, 16.923], [4.0, 0.015, 16.863], [1.996, 6.026, 16.923], [4.0, 4.022, 16.863], [1.996, 2.019, 16.923], [6.004, 0.014, 18.889], [4.0, 6.024, 18.887], [6.004, 4.022, 18.889], [4.0, 2.017, 18.887], [1.996, 0.014, 18.889], [-0.007, 6.024, 18.887], [1.996, 4.022, 18.889], [-0.007, 2.017, 18.887], [4.001, 0.015, 20.852], [1.997, 6.028, 20.912], [4.001, 4.023, 20.852], [1.997, 2.021, 20.912], [-0.006, 0.015, 20.852], [6.004, 6.028, 20.912], [-0.006, 4.023, 20.852], [6.004, 2.021, 20.912]]}, "structure_relaxed_in_r2scan": {"lattice_angstrom": [[8.015, 0.0, 0.0], [0.0, 8.015, 0.0], [-0.009, 0.001, 37.858]], "species": ["Al", "Al", "Al", "Al", "Al", "Al", "Al", "Al", "Al", "Al", "Al", "Al", "Se", "Se", "Se", "Se", "Zn", "Zn", "Zn", "Zn", "Se", "Se", "Se", "Se", "Zn", "Zn", "Zn", "Zn", "Se", "Se", "Se", "Se", "Zn", "Zn", "Zn", "Zn", "Se", "Se", "Se", "Se", "Zn", "Zn", "Zn", "Zn", "Se", "Se", "Se", "Se", "Zn", "Zn", "Zn", "Zn", "Se", "Se", "Se", "Se", "Zn", "Zn", "Zn", "Zn", "Se", "Se", "Se", "Se", "Zn", "Zn", "Zn", "Zn", "Se", "Se", "Se", "Se", "Zn", "Zn", "Zn", "Zn", "Se", "Se", "Se", "Se", "Al", "Al", "Al", "Al", "Al", "Al", "Al", "Al", "Al", "Al", "Al", "Al", "Al", "Al", "Al", "Al", "Al", "Al", "Al", "Al", "Al", "Al", "Al", "Al", "Al", "Al", "Al", "Al", "Al", "Al", "Al", "Al", "Al", "Al", "Al", "Al"], "cartesian_positions_angstrom": [[8.017, 6.024, -14.991], [4.01, 6.024, -14.991], [4.01, 2.016, -14.991], [8.017, 2.016, -14.991], [6.014, 0.013, -14.808], [6.014, 4.02, -14.808], [2.006, 4.02, -14.808], [2.006, 0.013, -14.808], [4.01, 8.026, -13.031], [8.017, 8.026, -13.031], [4.01, 4.018, -13.031], [8.017, 4.018, -13.031], [4.01, 2.012, -11.352], [8.017, 2.012, -11.352], [8.017, 6.019, -11.352], [4.01, 6.019, -11.353], [2.006, 2.007, -9.918], [6.013, 2.007, -9.918], [6.013, 6.014, -9.918], [2.006, 6.014, -9.918], [6.013, 8.018, -8.498], [2.005, 8.018, -8.498], [2.005, 4.011, -8.498], [6.013, 4.011, -8.498], [4.009, 0.002, -7.085], [8.016, 0.002, -7.085], [4.009, 4.009, -7.085], [8.016, 4.009, -7.085], [4.007, 6.012, -5.666], [4.007, 2.005, -5.666], [0.0, 6.012, -5.666], [0.0, 2.005, -5.666], [6.011, 2.004, -4.25], [6.011, 6.011, -4.25], [2.004, 2.004, -4.25], [2.004, 6.011, -4.25], [6.011, 4.007, -2.834], [6.011, 8.014, -2.834], [2.004, 4.007, -2.834], [2.004, 8.014, -2.834], [0.0, 8.014, -1.417], [0.0, 4.007, -1.417], [4.007, 8.014, -1.417], [4.007, 4.007, -1.417], [0.0, 2.004, 0.0], [0.0, 6.011, 0.0], [4.007, 2.004, 0.0], [4.007, 6.011, 0.0], [2.004, 6.011, 1.417], [2.004, 2.004, 1.417], [6.011, 6.011, 1.417], [6.011, 2.004, 1.417], [2.004, 8.014, 2.834], [2.004, 4.007, 2.834], [6.011, 8.014, 2.834], [6.011, 4.007, 2.834], [4.007, 4.007, 4.25], [4.007, 8.014, 4.25], [0.0, 4.007, 4.25], [0.0, 0.0, 4.25], [4.006, 6.011, 5.664], [4.006, 2.004, 5.664], [-0.002, 6.011, 5.664], [-0.002, 2.004, 5.664], [2.002, 2.005, 7.08], [6.009, 2.005, 7.08], [6.009, 6.012, 7.08], [2.002, 6.012, 7.08], [6.008, 4.008, 8.49], [2.001, 0.001, 8.49], [6.008, 0.001, 8.49], [2.001, 4.008, 8.49], [-0.003, 0.003, 9.906], [4.005, 4.01, 9.906], [4.005, 0.003, 9.906], [-0.003, 4.01, 9.906], [-0.004, 2.007, 11.337], [4.003, 6.014, 11.337], [-0.004, 6.014, 11.337], [4.003, 2.007, 11.337], [6.006, 2.011, 13.012], [6.006, 6.019, 13.012], [1.998, 2.011, 13.012], [1.998, 6.019, 13.012], [6.005, 0.009, 14.784], [6.005, 4.016, 14.784], [1.998, 4.016, 14.784], [1.998, 0.009, 14.784], [4.001, 2.014, 14.967], [-0.006, 2.014, 14.967], [4.001, 6.021, 14.967], [-0.006, 6.021, 14.967], [-0.007, 0.011, 16.839], [6.004, 6.021, 16.872], [-0.007, 4.018, 16.839], [6.004, 2.013, 16.872], [4.0, 0.011, 16.839], [1.997, 6.021, 16.872], [4.0, 4.018, 16.839], [1.997, 2.013, 16.872], [6.004, 0.012, 18.912], [4.001, 6.024, 18.911], [6.004, 4.02, 18.912], [4.001, 2.016, 18.911], [1.997, 0.012, 18.912], [-0.007, 6.024, 18.911], [1.997, 4.02, 18.912], [-0.007, 2.016, 18.911], [4.0, 0.013, 20.954], [1.997, 6.023, 20.988], [4.0, 4.02, 20.954], [1.997, 2.015, 20.987], [-0.008, 0.013, 20.954], [6.004, 6.023, 20.988], [-0.008, 4.02, 20.954], [6.004, 2.015, 20.987]]}}, {"contact_face": "(110)", "contact_strains_percent": [0.4, -5.4], "area_angstrom2": 64.2, "formula": "Al50Se40Zn32", "electron_barrier_eV": 0.28, "hole_barrier_eV": 2.01, "interface_energy_J_per_m2": 0.33, "rough_electron_barriers_at_the_semiconductors_upper_and_lower_faces_from_the_field_in_its_middle_eV": [-0.18, 0.74], "k_mesh": [4, 4, 1], "largest_force_eV_per_angstrom": 0.086, "relaxation_settled": true, "thickest_mixed_layer_angstrom": 1.1, "contact_atoms": 50, "contact_atoms_over_3.6_angstrom_from_the_semiconductors": 37, "structure_from_the_learned_potential": {"lattice_angstrom": [[8.015, 0.0, 0.0], [0.0, 8.015, 0.0], [-2.011, -1.353, 40.025]], "species": ["Al", "Al", "Al", "Al", "Al", "Al", "Al", "Al", "Al", "Al", "Al", "Al", "Se", "Se", "Al", "Al", "Al", "Se", "Se", "Se", "Se", "Zn", "Zn", "Zn", "Zn", "Se", "Se", "Se", "Se", "Zn", "Zn", "Zn", "Zn", "Se", "Se", "Se", "Se", "Zn", "Zn", "Zn", "Zn", "Se", "Se", "Se", "Se", "Zn", "Zn", "Zn", "Zn", "Se", "Se", "Se", "Se", "Zn", "Zn", "Zn", "Zn", "Se", "Se", "Se", "Se", "Zn", "Zn", "Zn", "Zn", "Se", "Se", "Se", "Se", "Zn", "Zn", "Zn", "Zn", "Se", "Se", "Se", "Se", "Zn", "Zn", "Zn", "Zn", "Se", "Se", "Se", "Se", "Al", "Al", "Al", "Al", "Se", "Se", "Al", "Al", "Al", "Al", "Al", "Al", "Al", "Al", "Al", "Al", "Al", "Al", "Al", "Al", "Al", "Al", "Al", "Al", "Al", "Al", "Al", "Al", "Al", "Al", "Al", "Al", "Al", "Al", "Al", "Al", "Al"], "cartesian_positions_angstrom": [[8.009, 4.021, -16.873], [4.003, 4.02, -16.873], [4.006, 1.318, -16.721], [4.003, 6.715, -16.726], [8.009, 1.3, -16.701], [8.01, 6.728, -16.701], [1.977, 2.588, -15.519], [6.031, 2.594, -15.517], [1.98, 5.441, -15.514], [6.026, 5.445, -15.512], [2.191, 8.024, -14.87], [5.826, 8.029, -14.866], [2.128, 4.008, -13.524], [5.888, 4.014, -13.521], [8.018, -0.001, -13.205], [4.01, 0.006, -12.792], [8.015, 4.008, -12.474], [4.009, 6.03, -11.405], [4.008, 1.998, -11.407], [8.019, 6.144, -11.322], [8.019, 1.874, -11.322], [2.114, 6.081, -9.91], [5.907, 6.081, -9.911], [5.904, 1.938, -9.913], [2.115, 1.938, -9.911], [2.004, 4.009, -8.574], [6.015, 4.009, -8.575], [6.024, 8.017, -8.45], [1.994, 8.017, -8.449], [8.017, 4.009, -7.122], [4.01, 4.008, -7.119], [4.01, 0.001, -7.046], [8.017, 0.002, -7.027], [4.007, 5.993, -5.678], [4.007, 2.023, -5.678], [0.0, 5.989, -5.674], [-0.0, 2.028, -5.674], [6.011, 2.004, -4.25], [6.011, 6.011, -4.25], [2.004, 2.004, -4.25], [2.004, 6.011, -4.25], [6.011, 4.007, -2.834], [6.011, 8.014, -2.834], [2.004, 4.007, -2.834], [2.004, 8.014, -2.834], [0.0, 8.014, -1.417], [0.0, 4.007, -1.417], [4.007, 8.014, -1.417], [4.007, 4.007, -1.417], [0.0, 2.004, 0.0], [0.0, 6.011, 0.0], [4.007, 2.004, 0.0], [4.007, 6.011, 0.0], [2.004, 6.011, 1.417], [2.004, 2.004, 1.417], [6.011, 6.011, 1.417], [6.011, 2.004, 1.417], [2.004, 8.014, 2.834], [2.004, 4.007, 2.834], [6.011, 8.014, 2.834], [6.011, 4.007, 2.834], [4.007, 4.007, 4.25], [4.007, 8.014, 4.25], [0.0, 4.007, 4.25], [0.0, 0.0, 4.25], [4.005, 6.008, 5.694], [4.005, 2.005, 5.697], [-0.002, 6.008, 5.694], [-0.002, 2.005, 5.697], [6.009, 6.008, 7.068], [2.002, 6.009, 7.068], [6.009, 2.003, 7.073], [2.002, 2.002, 7.074], [6.006, 8.009, 8.525], [1.999, 8.009, 8.526], [6.008, 4.008, 8.542], [2.001, 4.009, 8.543], [8.009, 8.004, 9.896], [4.003, 8.004, 9.897], [-0.002, 4.019, 9.915], [4.006, 4.019, 9.915], [-0.006, 1.989, 11.354], [3.999, 1.989, 11.355], [8.009, 6.024, 11.386], [4.007, 6.024, 11.386], [6.003, 1.842, 12.891], [1.995, 1.834, 12.905], [2.004, 6.145, 12.939], [6.011, 6.164, 12.952], [1.99, 3.977, 14.0], [5.998, 3.983, 13.987], [1.993, 8.012, 14.661], [6.001, 0.028, 14.664], [7.99, 3.993, 15.831], [3.989, 3.994, 15.835], [4.008, 6.643, 15.976], [7.987, 6.643, 15.976], [0.01, 1.357, 16.02], [3.976, 1.356, 16.019], [5.999, 8.017, 17.418], [5.997, 5.322, 17.446], [1.992, 0.037, 17.425], [1.989, 5.251, 17.443], [5.996, 2.675, 17.465], [8.04, 1.329, 18.846], [3.956, 1.328, 18.847], [8.039, 3.975, 18.862], [3.954, 3.975, 18.863], [8.016, 6.664, 18.854], [3.981, 6.664, 18.854], [5.999, 2.662, 20.314], [1.991, 2.66, 20.325], [5.999, 5.344, 20.274], [1.991, 5.344, 20.324], [5.999, 8.005, 20.269], [1.991, 7.999, 20.328], [4.013, 4.023, 21.711], [7.987, 4.024, 21.711], [4.008, 6.668, 21.794], [7.993, 6.669, 21.796], [4.013, 1.306, 21.723], [7.987, 1.307, 21.724]]}, "structure_relaxed_in_r2scan": {"lattice_angstrom": [[8.015, 0.0, 0.0], [0.0, 8.015, 0.0], [-2.01, -1.409, 40.084]], "species": ["Al", "Al", "Al", "Al", "Al", "Al", "Al", "Al", "Al", "Al", "Al", "Al", "Se", "Se", "Al", "Al", "Al", "Se", "Se", "Se", "Se", "Zn", "Zn", "Zn", "Zn", "Se", "Se", "Se", "Se", "Zn", "Zn", "Zn", "Zn", "Se", "Se", "Se", "Se", "Zn", "Zn", "Zn", "Zn", "Se", "Se", "Se", "Se", "Zn", "Zn", "Zn", "Zn", "Se", "Se", "Se", "Se", "Zn", "Zn", "Zn", "Zn", "Se", "Se", "Se", "Se", "Zn", "Zn", "Zn", "Zn", "Se", "Se", "Se", "Se", "Zn", "Zn", "Zn", "Zn", "Se", "Se", "Se", "Se", "Zn", "Zn", "Zn", "Zn", "Se", "Se", "Se", "Se", "Al", "Al", "Al", "Al", "Se", "Se", "Al", "Al", "Al", "Al", "Al", "Al", "Al", "Al", "Al", "Al", "Al", "Al", "Al", "Al", "Al", "Al", "Al", "Al", "Al", "Al", "Al", "Al", "Al", "Al", "Al", "Al", "Al", "Al", "Al", "Al", "Al"], "cartesian_positions_angstrom": [[8.011, 4.025, -16.891], [4.004, 4.023, -16.898], [4.004, 1.328, -16.723], [4.004, 6.732, -16.738], [8.011, 1.311, -16.759], [8.011, 6.745, -16.748], [1.955, 2.594, -15.488], [6.052, 2.595, -15.488], [1.972, 5.43, -15.507], [6.036, 5.431, -15.507], [2.198, 8.036, -14.859], [5.819, 8.036, -14.86], [2.132, 4.028, -13.499], [5.884, 4.029, -13.499], [8.016, -0.01, -13.216], [4.008, -0.029, -12.783], [8.015, 4.015, -12.473], [4.009, 6.015, -11.368], [4.009, 1.969, -11.392], [8.016, 6.146, -11.298], [8.016, 1.872, -11.313], [2.103, 6.079, -9.915], [5.915, 6.079, -9.916], [5.911, 1.929, -9.928], [2.107, 1.929, -9.927], [2.005, 4.001, -8.554], [6.012, 4.001, -8.554], [6.022, 8.015, -8.427], [1.995, 8.015, -8.427], [8.016, 4.004, -7.138], [4.009, 4.005, -7.133], [4.009, -0.001, -7.051], [8.016, -0.001, -7.032], [4.007, 5.991, -5.658], [4.007, 2.021, -5.657], [0.0, 5.985, -5.656], [0.0, 2.026, -5.654], [6.011, 2.004, -4.25], [6.011, 6.011, -4.25], [2.004, 2.004, -4.25], [2.004, 6.011, -4.25], [6.011, 4.007, -2.834], [6.011, 8.014, -2.834], [2.004, 4.007, -2.834], [2.004, 8.014, -2.834], [0.0, 8.014, -1.417], [0.0, 4.007, -1.417], [4.007, 8.014, -1.417], [4.007, 4.007, -1.417], [0.0, 2.004, 0.0], [0.0, 6.011, 0.0], [4.007, 2.004, 0.0], [4.007, 6.011, 0.0], [2.004, 6.011, 1.417], [2.004, 2.004, 1.417], [6.011, 6.011, 1.417], [6.011, 2.004, 1.417], [2.004, 8.014, 2.834], [2.004, 4.007, 2.834], [6.011, 8.014, 2.834], [6.011, 4.007, 2.834], [4.007, 4.007, 4.25], [4.007, 8.014, 4.25], [0.0, 4.007, 4.25], [0.0, 0.0, 4.25], [4.006, 6.01, 5.675], [4.006, 2.002, 5.674], [-0.002, 6.01, 5.675], [-0.001, 2.002, 5.674], [6.009, 6.006, 7.082], [2.002, 6.004, 7.081], [6.009, 2.0, 7.081], [2.002, 2.0, 7.081], [6.008, 8.01, 8.508], [2.001, 8.009, 8.504], [6.009, 4.001, 8.504], [2.002, 4.001, 8.505], [8.014, 8.003, 9.911], [4.002, 8.003, 9.911], [-0.002, 3.998, 9.912], [4.006, 3.998, 9.912], [0.005, 1.991, 11.345], [3.995, 1.991, 11.346], [8.014, 6.001, 11.339], [4.006, 6.001, 11.339], [6.007, 1.842, 12.892], [2.0, 1.844, 12.934], [2.004, 6.158, 12.902], [6.011, 6.176, 12.912], [1.997, 4.01, 13.987], [6.004, 3.998, 13.95], [1.995, 8.0, 14.629], [6.002, 0.022, 14.63], [7.976, 4.024, 15.834], [4.021, 4.023, 15.838], [4.018, 6.672, 15.949], [7.985, 6.672, 15.95], [0.013, 1.371, 15.988], [3.976, 1.37, 15.989], [6.001, 8.053, 17.41], [6.0, 5.335, 17.442], [1.993, 0.055, 17.418], [1.992, 5.299, 17.456], [6.0, 2.673, 17.465], [8.027, 1.323, 18.896], [3.973, 1.324, 18.896], [8.045, 3.975, 18.888], [3.955, 3.975, 18.888], [8.004, 6.687, 18.913], [3.997, 6.688, 18.912], [6.0, 2.635, 20.359], [1.993, 2.64, 20.35], [6.0, 5.32, 20.332], [1.994, 5.344, 20.352], [6.0, 8.006, 20.33], [1.993, 7.998, 20.406], [4.008, 4.0, 21.732], [7.993, 4.0, 21.732], [4.003, 6.653, 21.748], [7.998, 6.652, 21.748], [4.027, 1.276, 21.754], [7.974, 1.275, 21.754]]}}, {"contact_face": "(100)", "contact_strains_percent": [0.4, 0.4], "area_angstrom2": 80.3, "formula": "Al60Se49Zn40", "electron_barrier_eV": 0.78, "hole_barrier_eV": 1.51, "interface_energy_J_per_m2": 0.57, "rough_electron_barriers_at_the_semiconductors_upper_and_lower_faces_from_the_field_in_its_middle_eV": [1.0, 0.55], "k_mesh": [4, 4, 1], "largest_force_eV_per_angstrom": 0.075, "relaxation_settled": true, "thickest_mixed_layer_angstrom": 1.8, "contact_atoms": 60, "contact_atoms_over_3.6_angstrom_from_the_semiconductors": 38, "structure_from_the_learned_potential": {"lattice_angstrom": [[4.007, 8.015, 0.0], [-8.015, 4.007, 0.0], [1.911, 1.689, 38.944]], "species": ["Al", "Al", "Al", "Al", "Al", "Al", "Al", "Al", "Al", "Se", "Al", "Al", "Al", "Se", "Al", "Al", "Al", "Se", "Se", "Se", "Se", "Se", "Zn", "Zn", "Zn", "Zn", "Zn", "Se", "Se", "Se", "Se", "Se", "Zn", "Zn", "Zn", "Zn", "Zn", "Se", "Se", "Se", "Se", "Se", "Zn", "Zn", "Zn", "Zn", "Zn", "Se", "Se", "Se", "Se", "Se", "Zn", "Zn", "Zn", "Zn", "Zn", "Se", "Se", "Se", "Se", "Se", "Zn", "Zn", "Zn", "Zn", "Zn", "Se", "Se", "Se", "Se", "Se", "Zn", "Zn", "Zn", "Zn", "Zn", "Se", "Se", "Se", "Se", "Se", "Zn", "Zn", "Zn", "Zn", "Zn", "Se", "Se", "Se", "Se", "Se", "Zn", "Zn", "Zn", "Zn", "Zn", "Se", "Se", "Se", "Se", "Se", "Al", "Al", "Al", "Se", "Al", "Al", "Se", "Al", "Al", "Al", "Al", "Al", "Al", "Al", "Al", "Al", "Al", "Al", "Al", "Al", "Al", "Al", "Al", "Al", "Al", "Al", "Al", "Al", "Al", "Al", "Al", "Al", "Al", "Al", "Al", "Al", "Al", "Al", "Al", "Al", "Al", "Al", "Al", "Al", "Al", "Al", "Al"], "cartesian_positions_angstrom": [[-5.678, 8.327, -15.794], [-2.862, 7.985, -15.591], [-0.021, 7.624, -15.523], [-0.975, 1.813, -15.501], [-6.042, 5.434, -15.456], [-0.564, 4.727, -15.446], [-3.653, 2.458, -15.413], [-2.638, 10.751, -15.354], [-3.242, 5.256, -15.106], [3.133, 7.585, -14.325], [0.567, 2.85, -13.651], [-1.167, 9.138, -13.571], [-1.209, 6.449, -13.439], [2.203, 4.585, -13.409], [-4.76, 4.066, -13.148], [-3.518, 7.925, -12.798], [-7.309, 3.823, -12.542], [-4.045, 2.127, -11.516], [0.049, 1.905, -11.391], [-4.016, 5.953, -11.377], [-0.145, 5.778, -11.359], [-3.865, 9.904, -11.131], [-2.067, 2.012, -10.008], [1.9, 6.036, -10.0], [-5.975, 6.066, -9.895], [-2.002, 5.988, -9.872], [-1.824, 10.028, -9.806], [1.989, 8.032, -8.589], [-2.029, 3.957, -8.514], [1.99, 4.053, -8.526], [-5.98, 4.055, -8.486], [-1.977, 7.996, -8.472], [3.993, 8.022, -7.112], [-0.014, 3.99, -7.089], [-4.008, 8.04, -7.084], [0.026, 7.997, -7.069], [-3.994, 4.009, -7.041], [0.001, 10.005, -5.67], [-4.004, 6.03, -5.677], [-4.013, 10.038, -5.686], [-0.003, 1.995, -5.684], [0.005, 5.993, -5.68], [2.004, 6.011, -4.25], [-2.004, 2.004, -4.25], [-2.004, 6.011, -4.25], [-2.004, 10.018, -4.25], [-6.011, 6.011, -4.25], [2.004, 8.014, -2.834], [-2.004, 4.007, -2.834], [-2.004, 8.014, -2.834], [-6.011, 4.007, -2.834], [-6.011, 8.014, -2.834], [-4.007, 8.014, -1.417], [0.0, 0.0, -1.417], [0.0, 4.007, -1.417], [0.0, 8.014, -1.417], [-4.007, 4.007, -1.417], [-4.007, 10.018, 0.0], [0.0, 2.004, 0.0], [0.0, 6.011, 0.0], [0.0, 10.018, 0.0], [-4.007, 6.011, 0.0], [-2.004, 6.011, 1.417], [-2.004, 10.018, 1.417], [-6.011, 6.011, 1.417], [2.004, 6.011, 1.417], [-2.004, 2.004, 1.417], [-2.004, 8.014, 2.834], [-6.011, 4.007, 2.834], [-6.011, 8.014, 2.834], [2.004, 8.014, 2.834], [-2.004, 4.007, 2.834], [0.0, 4.007, 4.25], [0.0, 8.014, 4.25], [-4.007, 4.007, 4.25], [-4.007, 8.014, 4.25], [0.0, 0.0, 4.25], [-0.022, 6.014, 5.675], [0.017, 10.017, 5.674], [-4.015, 6.004, 5.668], [-4.006, 10.022, 5.663], [0.003, 2.003, 5.677], [-1.997, 10.013, 7.063], [1.997, 6.047, 7.058], [-2.029, 5.99, 7.094], [-6.006, 5.994, 7.092], [-1.989, 2.004, 7.105], [1.982, 4.032, 8.441], [-1.988, 8.018, 8.484], [-6.031, 3.972, 8.534], [2.034, 8.017, 8.536], [-2.062, 3.999, 8.545], [-4.026, 8.146, 9.808], [-0.016, 3.99, 9.888], [-0.007, 8.088, 9.928], [-4.071, 3.806, 9.989], [-7.994, 4.074, 9.997], [-4.104, 6.083, 11.134], [0.382, 6.014, 11.199], [-0.131, 2.071, 11.366], [-3.925, 9.953, 11.499], [0.05, 9.902, 11.499], [-6.098, 6.511, 12.521], [-1.896, 9.254, 12.831], [-2.779, 6.696, 13.17], [-2.123, 4.206, 13.298], [-5.264, 8.914, 13.424], [-0.067, 5.524, 13.476], [-6.014, 4.306, 13.59], [1.514, 6.449, 15.402], [-4.146, 7.213, 15.443], [-0.998, 9.613, 15.433], [-2.187, 1.135, 15.477], [-3.785, 9.951, 15.491], [-7.515, 4.834, 15.48], [1.048, 3.608, 15.461], [-1.277, 6.904, 15.517], [-4.581, 4.455, 15.592], [-1.783, 3.997, 15.67], [-0.584, 2.404, 17.495], [3.032, 7.606, 17.495], [-5.384, 8.827, 17.469], [-5.802, 6.04, 17.44], [-3.397, 2.77, 17.46], [0.242, 8.038, 17.492], [-0.119, 5.262, 17.442], [-6.198, 3.206, 17.446], [-2.584, 8.438, 17.473], [-2.946, 5.681, 17.485], [-2.195, 1.224, 19.499], [1.459, 6.439, 19.491], [1.015, 3.637, 19.468], [-7.392, 4.819, 19.455], [-0.975, 9.63, 19.498], [-1.366, 6.809, 19.505], [-1.755, 4.023, 19.436], [-3.746, 9.999, 19.524], [-4.197, 7.224, 19.492], [-4.556, 4.434, 19.414], [0.236, 8.036, 21.493], [-0.195, 5.287, 21.521], [-0.57, 2.414, 21.45], [3.03, 7.665, 21.493], [-2.519, 8.31, 21.527], [-2.96, 5.588, 21.526], [-3.341, 2.874, 21.458], [-5.449, 8.782, 21.478], [-5.784, 6.013, 21.452], [-6.151, 3.286, 21.445]]}, "structure_relaxed_in_r2scan": {"lattice_angstrom": [[4.007, 8.015, 0.0], [-8.015, 4.007, 0.0], [1.912, 1.73, 38.912]], "species": ["Al", "Al", "Al", "Al", "Al", "Al", "Al", "Al", "Al", "Se", "Al", "Al", "Al", "Se", "Al", "Al", "Al", "Se", "Se", "Se", "Se", "Se", "Zn", "Zn", "Zn", "Zn", "Zn", "Se", "Se", "Se", "Se", "Se", "Zn", "Zn", "Zn", "Zn", "Zn", "Se", "Se", "Se", "Se", "Se", "Zn", "Zn", "Zn", "Zn", "Zn", "Se", "Se", "Se", "Se", "Se", "Zn", "Zn", "Zn", "Zn", "Zn", "Se", "Se", "Se", "Se", "Se", "Zn", "Zn", "Zn", "Zn", "Zn", "Se", "Se", "Se", "Se", "Se", "Zn", "Zn", "Zn", "Zn", "Zn", "Se", "Se", "Se", "Se", "Se", "Zn", "Zn", "Zn", "Zn", "Zn", "Se", "Se", "Se", "Se", "Se", "Zn", "Zn", "Zn", "Zn", "Zn", "Se", "Se", "Se", "Se", "Se", "Al", "Al", "Al", "Se", "Al", "Al", "Se", "Al", "Al", "Al", "Al", "Al", "Al", "Al", "Al", "Al", "Al", "Al", "Al", "Al", "Al", "Al", "Al", "Al", "Al", "Al", "Al", "Al", "Al", "Al", "Al", "Al", "Al", "Al", "Al", "Al", "Al", "Al", "Al", "Al", "Al", "Al", "Al", "Al", "Al", "Al", "Al"], "cartesian_positions_angstrom": [[-5.667, 8.319, -15.755], [-2.821, 7.943, -15.542], [0.049, 7.628, -15.483], [-0.923, 1.786, -15.484], [-6.073, 5.481, -15.449], [-0.549, 4.729, -15.437], [-3.659, 2.406, -15.418], [-2.648, 10.724, -15.372], [-3.26, 5.237, -15.214], [3.1, 7.587, -14.311], [0.527, 2.916, -13.6], [-1.169, 9.161, -13.575], [-1.211, 6.472, -13.47], [2.251, 4.553, -13.398], [-4.786, 4.08, -13.207], [-3.482, 7.921, -12.733], [-7.318, 3.825, -12.552], [-4.04, 2.154, -11.505], [0.046, 1.892, -11.373], [-4.023, 5.933, -11.366], [-0.146, 5.775, -11.366], [-3.875, 9.934, -11.11], [-2.07, 2.016, -10.015], [1.887, 6.053, -10.01], [-5.972, 6.074, -9.892], [-2.007, 5.968, -9.888], [-1.815, 10.038, -9.808], [1.981, 8.038, -8.571], [-2.03, 3.954, -8.498], [1.984, 4.063, -8.517], [-5.984, 4.059, -8.468], [-1.979, 7.989, -8.478], [3.989, 8.02, -7.117], [-0.014, 3.989, -7.092], [-4.01, 8.042, -7.097], [0.018, 7.996, -7.075], [-3.998, 4.012, -7.041], [-0.0, 10.005, -5.663], [-4.004, 6.036, -5.669], [-4.013, 10.037, -5.68], [-0.004, 1.994, -5.675], [0.004, 5.993, -5.671], [2.004, 6.011, -4.25], [-2.004, 2.004, -4.25], [-2.004, 6.011, -4.25], [-2.004, 10.018, -4.25], [-6.011, 6.011, -4.25], [2.004, 8.014, -2.834], [-2.004, 4.007, -2.834], [-2.004, 8.014, -2.834], [-6.011, 4.007, -2.834], [-6.011, 8.014, -2.834], [-4.007, 8.014, -1.417], [0.0, 0.0, -1.417], [0.0, 4.007, -1.417], [0.0, 8.014, -1.417], [-4.007, 4.007, -1.417], [-4.007, 10.018, 0.0], [0.0, 2.004, 0.0], [0.0, 6.011, 0.0], [0.0, 10.018, 0.0], [-4.007, 6.011, 0.0], [-2.004, 6.011, 1.417], [-2.004, 10.018, 1.417], [-6.011, 6.011, 1.417], [2.004, 6.011, 1.417], [-2.004, 2.004, 1.417], [-2.004, 8.014, 2.834], [-6.011, 4.007, 2.834], [-6.011, 8.014, 2.834], [2.004, 8.014, 2.834], [-2.004, 4.007, 2.834], [0.0, 4.007, 4.25], [0.0, 8.014, 4.25], [-4.007, 4.007, 4.25], [-4.007, 8.014, 4.25], [0.0, 0.0, 4.25], [-0.025, 6.013, 5.666], [0.015, 10.018, 5.666], [-4.015, 6.004, 5.661], [-4.008, 10.02, 5.656], [-0.002, 2.0, 5.671], [-1.997, 10.007, 7.07], [1.991, 6.047, 7.066], [-2.032, 5.982, 7.105], [-6.007, 5.993, 7.096], [-1.994, 1.999, 7.117], [1.975, 4.031, 8.433], [-1.978, 8.008, 8.484], [-6.036, 3.972, 8.517], [2.023, 8.011, 8.537], [-2.065, 3.992, 8.543], [-4.026, 8.146, 9.803], [-0.021, 3.988, 9.906], [-0.0, 8.047, 9.965], [-4.085, 3.794, 9.993], [-7.996, 4.085, 10.0], [-4.106, 6.073, 11.114], [0.351, 5.974, 11.276], [-0.125, 2.069, 11.368], [-3.939, 9.979, 11.468], [0.02, 9.888, 11.502], [-6.081, 6.528, 12.507], [-1.938, 9.267, 12.815], [-2.769, 6.714, 13.154], [-2.266, 4.227, 13.292], [-5.309, 8.936, 13.391], [-0.128, 5.414, 13.553], [-6.039, 4.33, 13.612], [1.527, 6.446, 15.413], [-4.133, 7.232, 15.463], [-0.987, 9.604, 15.445], [-2.179, 1.157, 15.482], [-3.773, 9.972, 15.48], [-7.514, 4.896, 15.49], [1.029, 3.611, 15.448], [-1.255, 6.902, 15.523], [-4.544, 4.47, 15.548], [-1.707, 3.948, 15.619], [-0.569, 2.396, 17.54], [3.034, 7.62, 17.456], [-5.384, 8.82, 17.454], [-5.812, 6.021, 17.416], [-3.353, 2.767, 17.438], [0.274, 8.02, 17.471], [-0.119, 5.23, 17.455], [-6.168, 3.224, 17.418], [-2.554, 8.434, 17.464], [-2.922, 5.651, 17.453], [-2.18, 1.235, 19.501], [1.478, 6.449, 19.489], [1.039, 3.635, 19.454], [-7.369, 4.806, 19.447], [-0.968, 9.64, 19.463], [-1.351, 6.825, 19.502], [-1.727, 4.025, 19.464], [-3.764, 10.01, 19.503], [-4.188, 7.222, 19.484], [-4.546, 4.436, 19.392], [0.241, 8.052, 21.485], [-0.167, 5.263, 21.527], [-0.559, 2.438, 21.441], [3.048, 7.69, 21.476], [-2.518, 8.363, 21.497], [-2.954, 5.617, 21.51], [-3.353, 2.863, 21.447], [-5.43, 8.804, 21.463], [-5.774, 6.034, 21.425], [-6.137, 3.26, 21.425]]}}, {"contact_face": "(110)", "contact_strains_percent": [0.4, -5.4], "area_angstrom2": 64.2, "formula": "Al49Se40Zn32", "electron_barrier_eV": 0.83, "hole_barrier_eV": 1.46, "interface_energy_J_per_m2": 0.45, "rough_electron_barriers_at_the_semiconductors_upper_and_lower_faces_from_the_field_in_its_middle_eV": [0.94, 0.73], "k_mesh": [6, 2, 1], "largest_force_eV_per_angstrom": 0.084, "relaxation_settled": true, "thickest_mixed_layer_angstrom": 1.4, "contact_atoms": 49, "contact_atoms_over_3.6_angstrom_from_the_semiconductors": 33, "structure_from_the_learned_potential": {"lattice_angstrom": [[4.007, 4.007, 0.0], [-8.015, 8.015, 0.0], [3.34, -3.202, 39.806]], "species": ["Al", "Al", "Al", "Al", "Al", "Al", "Al", "Al", "Al", "Al", "Al", "Al", "Al", "Se", "Se", "Al", "Al", "Al", "Se", "Se", "Se", "Se", "Zn", "Zn", "Zn", "Zn", "Se", "Se", "Se", "Se", "Zn", "Zn", "Zn", "Zn", "Se", "Se", "Se", "Se", "Zn", "Zn", "Zn", "Zn", "Se", "Se", "Se", "Se", "Zn", "Zn", "Zn", "Zn", "Se", "Se", "Se", "Se", "Zn", "Zn", "Zn", "Zn", "Se", "Se", "Se", "Se", "Zn", "Zn", "Zn", "Zn", "Se", "Se", "Se", "Se", "Zn", "Zn", "Zn", "Zn", "Se", "Se", "Se", "Se", "Zn", "Zn", "Zn", "Zn", "Se", "Se", "Se", "Se", "Al", "Al", "Al", "Se", "Se", "Al", "Al", "Al", "Al", "Al", "Al", "Al", "Al", "Al", "Al", "Al", "Al", "Al", "Al", "Al", "Al", "Al", "Al", "Al", "Al", "Al", "Al", "Al", "Al", "Al", "Al", "Al", "Al", "Al", "Al"], "cartesian_positions_angstrom": [[1.984, 3.964, -17.129], [-2.716, 4.696, -17.012], [-5.195, 7.165, -17.018], [-0.714, 6.696, -16.915], [-3.219, 9.177, -16.903], [-0.021, 1.932, -16.935], [-0.274, 4.376, -15.679], [-5.575, 9.637, -15.596], [-4.968, 4.914, -15.376], [-2.323, 2.42, -15.546], [-7.591, 7.512, -15.553], [-2.96, 6.935, -15.296], [2.09, 4.107, -14.372], [-1.894, 4.227, -13.674], [-6.213, 8.292, -13.65], [-0.271, 8.166, -12.901], [-3.892, 7.86, -12.929], [0.248, 3.966, -12.529], [-3.954, 9.91, -11.531], [0.016, 6.14, -11.318], [-0.01, 1.961, -11.302], [-4.047, 5.997, -11.262], [-5.93, 9.943, -10.039], [-1.918, 2.081, -9.844], [-1.989, 6.016, -9.855], [-2.159, 9.993, -9.918], [2.031, 3.981, -8.586], [-2.011, 8.017, -8.486], [-6.024, 7.995, -8.534], [-2.002, 4.048, -8.446], [3.998, 4.013, -7.102], [0.066, 3.998, -7.094], [-4.041, 8.01, -7.082], [-0.014, 8.022, -7.04], [0.003, 2.002, -5.682], [0.008, 5.999, -5.676], [-4.012, 6.02, -5.663], [-4.012, 10.021, -5.686], [-6.011, 6.011, -4.25], [2.004, 2.004, -4.25], [-2.004, 2.004, -4.25], [-2.004, 6.011, -4.25], [-6.011, 8.014, -2.834], [2.004, 4.007, -2.834], [-2.004, 4.007, -2.834], [-2.004, 8.014, -2.834], [0.0, 8.014, -1.417], [-4.007, 8.014, -1.417], [4.007, 4.007, -1.417], [0.0, 4.007, -1.417], [-4.007, 6.011, 0.0], [-4.007, 10.018, 0.0], [0.0, 2.004, 0.0], [0.0, 6.011, 0.0], [-2.004, 2.004, 1.417], [-2.004, 6.011, 1.417], [-2.004, 10.018, 1.417], [2.004, 2.004, 1.417], [-2.004, 4.007, 2.834], [-2.004, 8.014, 2.834], [-6.011, 8.014, 2.834], [2.004, 4.007, 2.834], [4.007, 4.007, 4.25], [0.0, 4.007, 4.25], [0.0, 8.014, 4.25], [-4.007, 8.014, 4.25], [0.014, 1.999, 5.68], [0.015, 6.0, 5.673], [-4.03, 6.016, 5.656], [-4.018, 10.026, 5.676], [-2.017, 5.988, 7.03], [-6.021, 6.082, 7.083], [2.024, 5.959, 7.097], [-6.008, 10.01, 7.12], [-2.05, 8.025, 8.407], [-2.033, 3.996, 8.467], [2.062, 3.978, 8.565], [-5.994, 8.031, 8.59], [-0.086, 8.012, 9.784], [-0.004, 3.932, 9.855], [-3.937, 8.158, 9.939], [-3.966, 11.979, 10.099], [-0.208, 6.022, 11.25], [-3.912, 5.987, 11.253], [-0.033, 2.059, 11.365], [-3.848, 9.952, 11.555], [-2.122, 2.553, 12.433], [-2.117, 5.204, 12.831], [-5.76, 5.887, 12.855], [-6.177, 8.193, 13.695], [1.843, 4.432, 13.743], [-4.65, 4.617, 15.012], [-2.382, 6.409, 15.158], [0.225, 3.834, 15.517], [-4.852, 9.016, 15.578], [-2.984, 10.924, 15.609], [-1.554, 1.84, 15.607], [-2.222, 4.21, 16.726], [-0.135, 6.255, 16.758], [-2.556, 8.561, 16.942], [-4.561, 6.595, 16.94], [0.73, 1.415, 16.961], [2.677, 3.402, 16.959], [-1.753, 1.817, 18.365], [-6.936, 7.006, 18.388], [-4.301, 4.357, 18.515], [0.226, 3.85, 18.315], [-4.932, 8.989, 18.393], [-2.304, 6.341, 18.492], [2.686, 3.391, 19.716], [-2.652, 8.718, 19.888], [0.006, 6.068, 19.96], [0.663, 1.413, 19.733], [-4.666, 6.715, 19.953], [-1.978, 4.048, 19.944], [-5.052, 9.135, 21.29], [-2.32, 6.381, 21.406], [0.423, 3.698, 21.24], [-7.067, 7.138, 21.304], [-4.304, 4.371, 21.424], [-1.615, 1.66, 21.263]]}, "structure_relaxed_in_r2scan": {"lattice_angstrom": [[4.007, 4.007, 0.0], [-8.015, 8.015, 0.0], [3.292, -3.295, 39.728]], "species": ["Al", "Al", "Al", "Al", "Al", "Al", "Al", "Al", "Al", "Al", "Al", "Al", "Al", "Se", "Se", "Al", "Al", "Al", "Se", "Se", "Se", "Se", "Zn", "Zn", "Zn", "Zn", "Se", "Se", "Se", "Se", "Zn", "Zn", "Zn", "Zn", "Se", "Se", "Se", "Se", "Zn", "Zn", "Zn", "Zn", "Se", "Se", "Se", "Se", "Zn", "Zn", "Zn", "Zn", "Se", "Se", "Se", "Se", "Zn", "Zn", "Zn", "Zn", "Se", "Se", "Se", "Se", "Zn", "Zn", "Zn", "Zn", "Se", "Se", "Se", "Se", "Zn", "Zn", "Zn", "Zn", "Se", "Se", "Se", "Se", "Zn", "Zn", "Zn", "Zn", "Se", "Se", "Se", "Se", "Al", "Al", "Al", "Se", "Se", "Al", "Al", "Al", "Al", "Al", "Al", "Al", "Al", "Al", "Al", "Al", "Al", "Al", "Al", "Al", "Al", "Al", "Al", "Al", "Al", "Al", "Al", "Al", "Al", "Al", "Al", "Al", "Al", "Al", "Al"], "cartesian_positions_angstrom": [[2.015, 4.001, -17.078], [-2.724, 4.77, -17.031], [-5.218, 7.207, -17.043], [-0.731, 6.744, -16.916], [-3.214, 9.252, -16.906], [0.032, 1.98, -16.938], [-0.302, 4.444, -15.657], [-5.531, 9.67, -15.6], [-4.961, 4.974, -15.402], [-2.343, 2.386, -15.639], [-7.6, 7.545, -15.548], [-3.013, 7.002, -15.348], [2.065, 4.085, -14.325], [-1.888, 4.002, -13.674], [-6.218, 8.354, -13.677], [-0.29, 8.127, -12.935], [-3.89, 7.842, -12.94], [0.251, 3.938, -12.484], [-3.95, 9.887, -11.541], [-0.008, 6.119, -11.308], [0.004, 1.942, -11.248], [-4.045, 5.968, -11.297], [-5.908, 9.929, -10.028], [-1.933, 2.068, -9.838], [-2.007, 6.001, -9.861], [-2.149, 9.983, -9.941], [2.033, 3.968, -8.561], [-2.017, 8.009, -8.482], [-6.014, 7.976, -8.526], [-2.011, 4.038, -8.433], [4.004, 4.01, -7.106], [0.062, 3.991, -7.097], [-4.037, 8.002, -7.083], [-0.024, 8.017, -7.046], [0.004, 1.997, -5.674], [0.006, 5.996, -5.67], [-4.012, 6.014, -5.654], [-4.011, 10.018, -5.678], [-6.011, 6.011, -4.25], [2.004, 2.004, -4.25], [-2.004, 2.004, -4.25], [-2.004, 6.011, -4.25], [-6.011, 8.014, -2.834], [2.004, 4.007, -2.834], [-2.004, 4.007, -2.834], [-2.004, 8.014, -2.834], [0.0, 8.014, -1.417], [-4.007, 8.014, -1.417], [4.007, 4.007, -1.417], [0.0, 4.007, -1.417], [-4.007, 6.011, 0.0], [-4.007, 10.018, 0.0], [0.0, 2.004, 0.0], [0.0, 6.011, 0.0], [-2.004, 2.004, 1.417], [-2.004, 6.011, 1.417], [-2.004, 10.018, 1.417], [2.004, 2.004, 1.417], [-2.004, 4.007, 2.834], [-2.004, 8.014, 2.834], [-6.011, 8.014, 2.834], [2.004, 4.007, 2.834], [4.007, 4.007, 4.25], [0.0, 4.007, 4.25], [0.0, 8.014, 4.25], [-4.007, 8.014, 4.25], [0.015, 1.999, 5.677], [0.019, 6.0, 5.669], [-4.029, 6.017, 5.649], [-4.02, 10.028, 5.673], [-2.016, 5.988, 7.032], [-6.02, 6.095, 7.087], [2.027, 5.953, 7.107], [-6.01, 10.013, 7.132], [-2.053, 8.033, 8.391], [-2.027, 3.995, 8.455], [2.07, 3.977, 8.572], [-5.998, 8.038, 8.597], [-0.089, 8.009, 9.769], [0.0, 3.941, 9.866], [-3.933, 8.178, 9.945], [-3.962, 11.976, 10.138], [-0.224, 6.03, 11.249], [-3.906, 5.999, 11.21], [-0.049, 2.068, 11.374], [-3.81, 9.942, 11.584], [-2.147, 2.576, 12.427], [-2.154, 5.223, 12.823], [-5.699, 5.858, 12.856], [-6.144, 8.153, 13.707], [1.85, 4.491, 13.78], [-4.544, 4.545, 15.021], [-2.37, 6.431, 15.184], [0.261, 3.826, 15.558], [-4.885, 9.028, 15.614], [-3.02, 10.971, 15.643], [-1.547, 1.883, 15.638], [-2.199, 4.23, 16.734], [-0.108, 6.268, 16.787], [-2.538, 8.597, 16.894], [-4.567, 6.596, 16.899], [0.715, 1.435, 16.986], [2.685, 3.396, 17.011], [-1.716, 1.787, 18.364], [-6.947, 7.025, 18.422], [-4.324, 4.388, 18.519], [0.274, 3.82, 18.343], [-4.964, 9.005, 18.422], [-2.331, 6.358, 18.504], [2.671, 3.384, 19.77], [-2.67, 8.707, 19.834], [0.016, 6.064, 19.86], [0.668, 1.391, 19.781], [-4.672, 6.715, 19.91], [-2.004, 4.043, 19.874], [-5.034, 9.092, 21.256], [-2.32, 6.362, 21.334], [0.36, 3.712, 21.157], [-7.05, 7.082, 21.254], [-4.331, 4.358, 21.346], [-1.665, 1.663, 21.174]]}}], "notes_on_the_results": {"notes": ["in cells 1, 2, 3 and 4 the two interfaces together are rich in the semiconductor's anions, as the search could choose among a face's endings and add atoms; a real contact with fewer to draw on could have another barrier", "at electron barriers under 0.22 eV the Fermi level is inside r²SCAN's own conduction band, whose electrons may hold the barrier up", "in 1 of its 4 cells the two crystals have mixed, so the interface isn't abrupt: the barrier there is that of the mixed layer found, and not of the contact's own crystal and face, and the interface energy includes the heat of that reaction, as far as this thin cell and short search let it go", "the search could add or remove atoms at the chemical potentials given, as if from a reservoir, and the interface energy includes what that gained; had the two crystals been their only source, with pure elements left over, the same cells would give 1.17 J/m², or less if those elements reacted in turn", "the calculated gap is 0.2 to 0.4 eV narrower than the measured one"]}, "run_times": ["structure search with the learned potential PET-MAD, 6 runs (116 to 149 atoms): 336 to 754 s each on 16 vCPUs (AMD EPYC, Intel Xeon).", "r²SCAN relaxation in our DFT code, 4 runs (116 to 149 atoms): 61 to 167 s each on 16 vCPUs (AMD EPYC, Intel Xeon).", "r²SCAN single point in our DFT code (116 atoms): 343 s on 16 vCPUs (AMD EPYC).", "r²SCAN single point in our DFT code, 3 runs (121 to 149 atoms): 96 to 256 s each on 16 vCPUs (AMD EPYC, Intel Xeon)."]}